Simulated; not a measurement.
{"formula": "Mg3(OH)2F4", "space_group": "Pnnm", "property": "refractive index and optical absorption", "method": {"name": "r²SCAN by independent particles, moved to HSE06's gap, without excitons, local fields, phonons or spin–orbit coupling", "program": "dft", "known_error": "In our tests on 54 crystals with direct gaps over 1.2 eV, it missed the refractive index measured below the gap by 3% on average, while Abbe numbers were about a quarter too high, and absorption near the edge was often only half the measured."}, "notes": ["The onsets share the error of HSE06's gap. In our tests on 19 crystals other than halides to which it gave over 6 eV, HSE06 missed the measured gap, mostly an edge of absorption, by 0.65 eV on average, and was usually too narrow.", "The remaining notes are on the crystal's structure and ground state.", "The gap in r²SCAN is typically 20 to 30% too narrow, by our tests."], "structure": {"cell": {"a": 4.59, "b": 5.222, "c": 8.684}, "sites": [["Mg", "2a", 0, 0, 0], ["Mg", "4f", 0, 0.5, 0.181], ["O", "4g", 0.2158, 0.3326, 0], ["H", "4g", 0.4238, 0.3116, 0], ["F", "8h", 0.2426, 0.8312, 0.1653]], "relaxed_in": "r²SCAN", "starting_structure": "a guess, made by putting other elements into another crystal's structure, and relaxing or resizing it with learned potentials"}, "values": {"refractive_index_at_long_wavelengths": 1.44, "electronic_permittivity": 2.07, "refractive_index_at_589_nm": 1.44, "refractive_index_at_589_nm_by_polarisation": {"along a": 1.45, "along b": 1.44, "along c": 1.44}, "birefringence_at_long_wavelengths": 0.013, "birefringence_at_589_nm": 0.012, "abbe_number": 100, "onset_of_direct_absorption_at_1_per_μm_eV": 7.92, "onset_above_band_gap_eV": 0.06, "onset_of_direct_absorption_at_10_per_μm_eV": 9.03, "direct_absorption_at_589_nm_per_μm": 0, "efficiency_of_an_ideal_solar_cell_0.5_μm_thick_by_direct_absorption_percent": 0.0}, "ground_state": {"method": "r²SCAN", "program": "dft", "energy_above_hull_meV_per_atom": 0, "magnetic_order": "none"}, "notes_on_the_results": {"notes": ["Every transition is moved up by 1.21 eV, which makes the least direct gap 7.86 eV, as in HSE06. That is also its band gap.", "The transition across r²SCAN's least direct gap, at Γ, is allowed: its Kane energy 2|p|²/m is 2.23 eV, as a mean over polarisations (0.01 along a, 6.7 along b and 0.00 along c). That is summed over the 2 transitions within about 0.03 eV of the lowest.", "Some polarisation reaches 1 per μm at 7.88 eV, and at 9.10 eV all of them do, a spread of 1.21 eV. By axis, it is first reached at 9.10 eV along a, 7.88 eV along b and 8.13 eV along c."]}, "run_times": {"this_property": ["HSE06 single point with band energies (22 atoms, 24 k-points, bands at 5 k-points): 12 s on 16 vCPUs (AMD EPYC).", "r²SCAN single point with independent-particle optics (22 atoms, 72 k-points, 131 bands, k·p interpolation between the k-points): 64 s on 4 vCPUs (Intel Xeon).", "r²SCAN single point with independent-particle optics (22 atoms, 72 k-points, 1 k-point for the optics, 41 empty bands): 20 s on 4 vCPUs (Intel Xeon).", "Together these used 8.8 vCPU-minutes."]}}